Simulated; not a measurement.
{"formula": "TlSrMnBr5", "space_group": "C2/c", "property": "orbital make-up of the electronic states", "method": {"name": "r²SCAN+U+rVV10 (U = 1.7 eV on Mn), with Löwdin's projections of the states", "program": "our DFT code", "known_error": "In our tests on eleven compounds of Cr to Ni, VASP's U, which acts on other orbitals than our DFT code's, gave the d states 1 to 9 points more of the valence edge, in one made the lowest empty state another band's, and moved the d states' centre up by up to 0.4 eV and the anion's p down by up to 0.6 in the five where those were compared, while another choice of orbitals often changes a share by 10 to 60% of itself."}, "notes": ["Our DFT code projects the states on free atoms' orbitals, made orthogonal by Löwdin's method, and our own script averages over energy, so counts and shares are approximate.", "A shell's centre is the mean energy of the middle 80% of its filled states, over all its element's atoms, and its marks are the means around their 10% and 90% points. Its count includes its share of the bonds, so a formally empty shell has one too.", "Energies are from the valence-band top, and states are counted down to −12 eV, or −17 for Tl 6s, Tl 6p and Br 4p. A shell may have gaps between its marks, so its centre is a mean and needn't be a level. Weight in a distant band can pull a mark far out, and the centre too.", "The U lowers the filled states of the shell that it acts on and raises the empty ones, so these figures depend on its size.", "The shares of the highest filled and the lowest empty state are means over any states that are degenerate with them. Those within 0.3 eV can differ, since a flatter band nearby can outweigh that state.", "The rest of the states lies in shells that aren't named, such as most elements' outer s, or in no orbital, as between the atoms. Most metals' empty p shells aren't projected on, so their neighbours' counts and shares take in part of that weight.", "The empty d shell of Sr is projected on for the shares, and not for the counts.", "The d shell of Sr is wide enough to take in part of the neighbours' states, so its weight in the filled states can be too high.", "These states are calculated without spin–orbit coupling, which would split Br 4p and Tl 6p.", "The remaining notes are on the crystal's structure and ground state.", "In our tests on five chlorides and bromides, the gap in r²SCAN with a U was up to 1.5 eV too narrow.", "With spin–orbit coupling a gap in r²SCAN+U+rVV10 is usually too narrow, so it needn't be nearer the real one than the gap without.", "r²SCAN+U+rVV10 can choose the wrong magnetic order, or give one to a crystal that really has none."], "caution": "The crystal's structure or ground state is in some doubt; see the notes after the results.", "values": {"filled_shells": {"Tl 6s": {"electrons_per_atom": 2.0, "centre_eV": -3.18, "lower_mark_eV": -4.2, "upper_mark_eV": -0.2}, "Tl 6p": {"electrons_per_atom": 0.7, "centre_eV": null, "lower_mark_eV": null, "upper_mark_eV": -1.0}, "Mn 3d": {"electrons_per_atom": 5.2, "centre_eV": -2.84, "lower_mark_eV": -3.5, "upper_mark_eV": -0.6}, "Br 4p": {"electrons_per_atom": 5.6, "centre_eV": -1.36, "lower_mark_eV": -2.9, "upper_mark_eV": -0.4}}, "shares_within_0.3_eV_of_the_valence_band_top_percent": {"Br 4p": 76, "Tl 6s": 11, "Mn 3d": 10, "Sr 4d": 1, "the rest": 1}, "shares_within_0.3_eV_of_the_conduction_band_bottom_percent": {"Mn 3d": 47, "Tl 6p": 37, "Br 4p": 4, "Sr 4d": 3, "the rest": 9}, "shares_of_the_highest_filled_state_percent": {"Br 4p": 71, "Tl 6s": 15, "Mn 3d": 11, "Sr 4d": 2, "the rest": 1}, "shares_of_the_lowest_empty_state_percent": {"Tl 6p": 74, "Br 4p": 3, "Sr 4d": 3, "Mn 3d": 2, "Tl 6s": 1, "the rest": 17}}, "structure": {"cell": {"a": 9.415, "b": 12.825, "c": 10.271, "beta": 112.03}, "sites": [["Tl", "4e", 0, 0.3559, 0.25], ["Sr", "4a", 0, 0, 0], ["Mn", "4e", 0, 0.6798, 0.25], ["Br", "4e", 0, 0.109, 0.25], ["Br", "8f", 0.1364, 0.2089, 0.6326], ["Br", "8f", 0.1702, 0.4311, 0.952]], "relaxed_in": "r²SCAN+U+rVV10 (U = 1.7 eV on Mn)", "starting_structure": "a calculated one from the Alexandria database"}, "ground_state": {"method": "r²SCAN+U+rVV10", "program": "our DFT code", "energy_above_hull_meV_per_atom": 90, "magnetic_order": "antiferromagnetic", "kind_of_order_is_decided_in_this_method": false}, "notes_on_the_results": {"notes": ["Part of Tl 6p lies far down, among the s bands, which pull its lower mark down to −13.7 eV, and can pull its centre too, which comes out at −3.81 eV, so neither is given as a value.", "The remaining notes are on the crystal's structure and ground state.", "The magnetic order is undecided, since the lowest states are too close to rank with confidence.", "The gap depends on the order: in r²SCAN+U+rVV10 and on the same k-points, another state, with a net moment of 5.0 μB per formula unit, has a gap that is 0.07 eV narrower."]}, "run_times": {"this_property": ["Our DFT code, r²SCAN+U+rVV10 single point with density of states, 2 runs (16 atoms, 48 k-points, 384-point k-mesh for the density of states, spin-polarised): 2.8 to 4.3 min each on 16 vCPUs (Intel Xeon).", "Of these, the runs added for the analysis of the shells (methods run: r²SCAN+U+rVV10) used 69 vCPU-minutes.", "Of these, the runs added for the analysis of the band edges (methods run: r²SCAN+U+rVV10) used 45 vCPU-minutes.", "A calculation may also rest on runs that weren't added for it."]}}